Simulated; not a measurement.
{"formula": "Tl2PbFeBr6", "space_group": "P-1", "property": "refractive index and optical absorption", "method": {"name": "r²SCAN+U+rVV10 by independent particles, moved to HSE06's gap, without excitons, local fields, phonons or spin–orbit coupling", "program": "dft", "known_error": "We have no test on magnets, and in our tests on 54 other crystals with direct gaps over 1.2 eV, it missed the refractive index measured below the gap by 3% on average."}, "notes": ["In a magnet one shift for all transitions is crude, and those within an ion's own shell, which colour many such crystals, are missing. If p, d or f levels of Tl and Pb form a band edge, spin–orbit coupling mixes them, which can brighten a weak or forbidden transition, though not one that parity forbids, and can shrink the spread between polarisations.", "Spin–orbit coupling, which is left out, narrows the band gap by an estimated 0.22 eV, and may move the onsets by as much.", "The onsets share the error of HSE06's gap. In our tests on 44 magnetic insulators of 3d metals, HSE06 missed the measured gap, mostly an edge of absorption, by 0.7 eV on average, and was usually too wide.", "The remaining notes are on the crystal's structure and ground state.", "In our tests on five chlorides and bromides, the gap in r²SCAN with a U was up to 1.5 eV too narrow.", "With spin–orbit coupling a gap in r²SCAN+U+rVV10 is usually too narrow, so it needn't be nearer the real one than the gap without.", "r²SCAN+U+rVV10 can choose the wrong magnetic order, or give one to a crystal that really has none.", "With a U, an order of the d orbitals can distort a crystal far more than it really does."], "caution": "The crystal's structure or ground state is in some doubt; see the notes after the results.", "structure": {"cell": {"a": 7.527, "b": 7.539, "c": 7.671, "alpha": 119.07, "beta": 91.36, "gamma": 117.1}, "sites": [["Tl", "2i", 0.2749, 0.506, 0.736], ["Pb", "1a", 0, 0, 0], ["Fe", "1f", 0.5, 0, 0.5], ["Br", "2i", 0.1726, 0.9436, 0.3109], ["Br", "2i", 0.299, 0.5255, 0.314], ["Br", "2i", 0.3455, 0.0261, 0.8126]], "relaxed_in": "r²SCAN+U+rVV10 (U = 2.5 eV on Fe)", "starting_structure": "a calculated one from the Alexandria database"}, "values": {"refractive_index_at_long_wavelengths": 2.15, "electronic_permittivity": 4.62, "refractive_index_at_589_nm": 2.25, "refractive_index_at_589_nm_by_polarisation": {"at 28° from b": 2.22, "at 9° from c": 2.24, "at 51° from a": 2.28}, "birefringence_at_long_wavelengths": 0.05, "birefringence_at_589_nm": 0.058, "abbe_number": 16, "onset_of_direct_absorption_at_1_per_μm_eV": 3.54, "onset_above_band_gap_eV": 0.1, "onset_of_direct_absorption_at_10_per_μm_eV": 3.78, "direct_absorption_at_589_nm_per_μm": 0, "efficiency_of_an_ideal_solar_cell_0.5_μm_thick_by_direct_absorption_percent": 1.1}, "ground_state": {"method": "r²SCAN+U+rVV10", "program": "dft", "energy_above_hull_meV_per_atom": 58, "magnetic_order": "antiferromagnetic"}, "notes_on_the_results": {"notes": ["Every transition is moved up by 0.62 eV, which makes the least direct gap 3.50 eV, as in HSE06. The band gap in HSE06 is 3.44 eV, and without phonons nothing is absorbed between the two.", "The transition across r²SCAN+U+rVV10's least direct gap is weak: its Kane energy 2|p|²/m is 0.14 eV, as a mean over polarisations. The first transition at that point whose mean Kane energy is 1 eV or more lies 1.13 eV higher.", "Some polarisation reaches 1 per μm at 3.51 eV, and at 3.60 eV all of them do, a spread of 0.10 eV. The first polarisation lies at 35° from a and the last at 42° from a, 77° apart.", "Up to 11 eV, the mean ε₂, smoothed by 0.1 eV, has peaks of 7.8 at 5.7 eV and 4.1 at 10.4 eV.", "The remaining notes are on the crystal's structure and ground state.", "The crystal's relaxation began in space group R3 with 10 atoms in the primitive cell, and didn't keep that symmetry."]}, "run_times": {"this_property": ["HSE06 single point with band energies (20 atoms, 12 k-points, bands at 10 k-points, spin-polarised): 3.7 min on 32 vCPUs (Intel Xeon).", "r²SCAN+U+rVV10 single point with independent-particle optics (20 atoms, 72 k-points, 36-point k-mesh for the optics, 219 bands, k·p interpolation between the k-points, spin-polarised): 4.1 min on 16 vCPUs (Intel Xeon).", "r²SCAN+U+rVV10 single point with independent-particle optics (20 atoms, 72 k-points, 1 k-point for the optics, 56 empty bands, spin-polarised): 5.2 min on 16 vCPUs (Intel Xeon).", "Together these used 4.5 vCPU-hours."]}}